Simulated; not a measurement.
{"formula": "YScWO6", "space_group": "P-31c", "property": "electronic permittivity and Born charges", "method": {"name": "HSE06 perturbation theory, with the ions held, on the structure from r²SCAN", "program": "dft", "known_error": "In our tests of HSE06 on 19 crystals without moments, the electronic permittivity was typically 2% from the measured one, and at worst 35% too low."}, "notes": ["The indices and the reflectance, at normal incidence, hold well below the gap and above the vibrations, and the polarisability is by Clausius and Mossotti's relation. A single permittivity is a mean over directions, and the single index and the reflectance follow from the mean electronic permittivity. The principal indices are listed lowest first, and the birefringence is their spread.", "Tensors have x along a and y in the plane of a and b, and a Born tensor is that of the atom at its site's listed position, with a row for each direction of the field.", "The structure's stability wasn't tested in HSE06.", "The values leave out spin–orbit coupling.", "The remaining notes are on the crystal's structure and ground state.", "In a wide-gap oxide of Ti, V, Nb, Ta, Mo or W, the gap in r²SCAN is typically 0 to 15% below the measured edge of absorption, by our tests.", "With spin–orbit coupling a gap in r²SCAN is usually too narrow, so it needn't be nearer the real one than the gap without."], "values": {"electronic_permittivity": 4.17, "refractive_index": 2.04, "principal_refractive_indices": [1.93, 2.096, 2.096], "birefringence": 0.166, "reflectance_below_the_gap": 0.117, "electronic_polarisability_Å3_per_formula_unit": 14.1, "electronic_permittivity_tensor": [[4.39, 0, 0], [0, 4.39, 0], [0, 0, 3.73]], "born_charges_e": [{"site": "Y", "mean": 4.52, "tensor": [[4.28, -0.59, 0], [0.59, 4.28, 0], [0, 0, 5.0]]}, {"site": "Sc", "mean": 3.65, "tensor": [[4.47, 0, 0], [0, 4.47, 0], [0, 0, 2.01]]}, {"site": "W", "mean": 7.42, "tensor": [[8.12, 0, 0], [0, 8.12, 0], [0, 0, 6.03]]}, {"site": "O", "mean": -2.6, "tensor": [[-2.63, -0.82, -0.09], [-0.69, -2.99, -1.22], [-0.07, -1.25, -2.17]]}]}, "structure": {"cell": {"a": 5.259, "c": 9.581}, "sites": [["Y", "2b", 0, 0, 0], ["Sc", "2c", "1/3", "2/3", 0.25], ["W", "2d", "2/3", "1/3", 0.25], ["O", "12i", 0.0248, 0.3685, 0.6385]], "relaxed_in": "r²SCAN", "starting_structure": "a calculated one from the Alexandria database"}, "ground_state": {"method": "r²SCAN", "program": "dft", "energy_above_hull_meV_per_atom": 33, "magnetic_order": "none"}, "run_times": {"this_property": ["HSE06 single point (18 atoms, 12 k-points): 10 s on 16 vCPUs (AMD EPYC).", "HSE06 DFPT permittivity and Born charges with their ground state (18 atoms, 12 k-points, further k-points of its own for the field's response): 39 s on 16 vCPUs (AMD EPYC).", "Together these used 13 vCPU-minutes."]}}